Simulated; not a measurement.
{"property": "capture of carriers at a defect's level", "host": "rutile TiO₂", "formula": "TiO2", "space_group": "P4_2/mnm", "defect": "Cr on a site of Ti", "symbol": "Cr_Ti", "level": "(+2/+1)", "series": ["Capture at the levels of Cr_Ti in rutile TiO₂", "Capture at the (+2/+1) level of Cr_Ti in rutile TiO₂, alone and with a neighbouring defect", "Capture at the (+2/+1) level of defects on a site of Ti in rutile TiO₂", "Capture at the (+2/+1) level of Cr on a cation's site, in several hosts"], "method": "Every value is calculated by DFT, and not measured, in our plane-wave PAW DFT code. Each is under its method's name: the screened hybrid HSE06; DD-r²SCAN, which is r²SCAN with a share of 1/ε∞ = 0.143 of unscreened exact exchange; the middle-range hybrid HISS; or plain r²SCAN, whose gap is too narrow. The cell has 144 sites, on r²SCAN's lattice, with one mean-value k-point and smooth cutoffs centred on 510 eV (HSE06 and HISS) and 540 eV (DD-r²SCAN and r²SCAN). Each charge's start came from a search of many sites, shapes and spins in r²SCAN and HSE06. HSE06 relaxed those starts. To find two states that a downhill path joins, one charge's structure is then given the other charge and relaxed. Each method relaxed both states at those spins, and followed each along the line through the minima, with closed shells kept unpolarised. Lower electronic states were searched for at both minima's structures, and not at the other points. The points take a looser SCF tolerance than the default, which moved a test's energy by under 0.2 meV. Where the carrier leaves its orbital on the defect, the difference of the two curves is extended as a straight line. Levels have Kumagai and Oba's correction (Phys. Rev. B 89, 195205), and count from that method's own band edges. The ions beyond the cell are added, as a second vibration that a point charge displaces, to the relaxation energies, Huang–Rhys factors, light, barriers and cross-sections. Cross-sections follow Alkauskas, Yan and Van de Walle (Phys. Rev. B 90, 075202), on each method's anharmonic curves. All take HSE06's electron–phonon coupling with the bands within 26 meV of the edge, uncorrected for the cell's charge, and a point charge's Sommerfeld factor at HSE06's harmonic mean mass. That analysis is by our own code. There is no spin–orbit coupling, dispersion term, vibrational entropy or narrowing of the gap by vibrations.", "lab_check": {"result": "This kind missed most of the marks that were set before it was compared with measurements. Only its levels passed. The figures are HSE06's, mostly for Si, Ge and GaN, and no gate oxide or silicon nitride was checked.", "levels": "Passed in HSE06 and DD-r²SCAN, and missed in the other two. 55 of 57 were found, and missed by 0.13 eV on average (10% of the gap), and by up to 0.67. DD-r²SCAN's missed by 0.13, HISS's by 0.18 and r²SCAN's by 0.28. Differences within a host missed by 0.14 eV, which is 90% of their mean size, though those over 0.2 eV had the right sign in 93% of pairs. The only three in oxides (Ga₂O₃ and ZnO) were all about 0.4 eV too shallow (34 to 71% of their depth). HSE06's gaps of GaN and AlN are 8% too narrow, and the other hybrids' 5 to 16% too wide. Oxides' gaps may be further off.", "relaxation_energies": "Missed. 20 were too large by 0.17 eV on average (53% of the measured mean), as an offset and not a factor, and the other hybrids' were larger still. In GaN about 0.07 eV of that comes from how the measured ones are defined. Changes within a host were good to 28%, and those over 0.1 eV had the right sign in 96% of pairs. Ten phonon energies were 37% too low, largely as they leave out the ions beyond the cell.", "light": "Missed. All 16 energies were too low, by 0.45 eV on average (17%; DD-r²SCAN's missed by 12% and HISS's by 11%) and by up to 1.3 in ZnO, though changes over 0.2 eV within a host all had the right sign. Ten widths in GaN were within 11% on average, but their order was unreliable.", "cross_sections": "Missed badly. 30 of 44 got a value. The 16 that release under three times their relaxation energy were off by a median factor of 10, and by up to 10⁵. The other 14 were off by a median factor of about 6,000, and by up to 10¹⁰ or more, nearly all too low, as were all 7 at attractive centres.", "barriers": "Missed. The cross-sections' own had a value for only 11, which missed by 0.02 eV on average, or as much as their size. Of the 16 classical barriers on the curves, 8 were under 0.1 eV, and the rest were 0.12 to 2.3 eV. So a high barrier or a small cross-section here doesn't show that the real capture is slow."}, "known_error": "A random sample, of 69 levels of 25 defects, was repeated in HSE06 in a cell about twice as large, at one k-point. In gaps over 2 eV the levels moved by 0.3% of the gap on average, the relaxation energies by 1.5% of their mean and the barriers by 5% of theirs. In narrower gaps those were 1.3%, 7% and 27%, the last mostly in a few cases. Cross-sections typically moved under twofold, but at worst by over 10⁵ (in Ge). By the later, fuller set of those repeats, about one in nine distances between the minima, and one in seven Huang–Rhys factors, moved by 10% or more. Searching 26 crossings in all coordinates changed their barriers by about 20% of their mean, and lowered 5 by over 0.1 eV. In a small cell, VASP's HSE06 repeated 172 sums of the two relaxation energies to 0.3% of their mean in the wider gaps, and to 0.5% in the narrower. In one more it ended in another electronic state, and was 55% higher. A barrier that rests on an extended curve is rough. Searching 47 defects again, with three times the random moves, found a state that was over 0.1 eV lower at 5 of their 154 stable charges (3%), all in oxides.", "definitions": "Q is the mass-weighted distance along the straight line from the higher charge's minimum (x = 0) to the lower's (x = 1). A charge's relaxation energy is its energy at the other's structure above its own minimum. Its phonon energy is from the cell's curvature along Q about that minimum, and its Huang–Rhys factor counts the phonons in its relaxation. A barrier on the curves is the least classical energy at which the two states meet, with the carrier at its band's edge. Tunnelling or a crossing off the line can make a real activation energy far lower, and a repulsive centre's field adds to it. Marcus's is (released − λ)²/4λ, for the mean relaxation energy λ, where the two are within twofold. A capture is inverted if it releases more than the final charge's relaxation energy. Light's energies are vertical ones, between the level and that band's edge. They're given where they lie in the gap and both charges keep the carrier on the defect, and don't show that it glows. A width is at half height, for a Gaussian. It takes one vibration along the line for all those in the cell, and so is narrower than they would give wherever soft and stiff ones both take part. A cross-section is for direct capture by many phonons alone, into one final structure, and is the coefficient over √(3kT/m), with the density-of-states mass. It leaves out capture through excited or hydrogen-like states, other vibrations, Auger capture and light, so a real one can be far larger. The carrier is taken to be in its band, though many oxides trap holes by themselves. A host's atom between the sites, with an empty site beside it, has sometimes just swung aside by about 1 Å, with its bonds whole. A small v is a vacancy.", "notes_with_values_in_HSE06_unless_they_name_another_method": ["This host has a very soft polar vibration, so its values depend more than most on the cell and the lattice.", "In this host HSE06 traps a hole with no defect, about 0.23 eV from its band's edge, and an electron about 0.21 eV from its own. So a defect binds one only by as much as its level is deeper than that.", "Some of these results are doubtful; see the notes after them."], "band_gap_eV": {"HSE06": 3.42, "DD-r²SCAN": 3.47, "HISS": 4.16, "r²SCAN": 2.22}, "level_above_valence_band_eV": {"HSE06": 0.49, "DD-r²SCAN": 0.53, "HISS": 0.4, "r²SCAN": 0.29}, "distance_between_the_minima_u½Å": {"HSE06": 3.47, "DD-r²SCAN": 3.37, "HISS": 4.03, "r²SCAN": 3.3}, "longest_move_of_an_atom_Å": {"HSE06": 0.19, "DD-r²SCAN": 0.19, "HISS": 0.21, "r²SCAN": 0.18}, "part_of_each_relaxation_energy_from_ions_beyond_the_cell_eV": 0.26, "states": [{"charge": 2, "net_spin_μB": 0, "structure_in_HSE06": "One Cr lies 0.30 Å from a 6-fold site of Ti, with 6 O at 1.63 to 2.22 Å.", "relaxation_energy_eV": {"HSE06": 1.22, "DD-r²SCAN": 1.15, "HISS": 1.38, "r²SCAN": 0.93}, "phonon_energy_meV": {"HSE06": 34, "DD-r²SCAN": 34, "HISS": 36, "r²SCAN": 31}, "Huang_Rhys_factor": {"HSE06": 31.0, "DD-r²SCAN": 29.0, "HISS": 34.0, "r²SCAN": 24.0}}, {"charge": 1, "net_spin_μB": 1, "structure_in_HSE06": "One Cr lies on a 6-fold site of Ti, with 6 O at 1.61 to 2.26 Å.", "relaxation_energy_eV": {"HSE06": 1.11, "DD-r²SCAN": 1.08, "HISS": 1.26, "r²SCAN": 0.94}, "phonon_energy_meV": {"HSE06": 22, "DD-r²SCAN": 22, "HISS": 21, "r²SCAN": 21}, "Huang_Rhys_factor": {"HSE06": 42.0, "DD-r²SCAN": 40.0, "HISS": 51.0, "r²SCAN": 36.0}}], "electron_capture": {"reaction": "Cr_Ti(+2) + e⁻ → Cr_Ti(+1)", "centre": "attractive", "energy_released_eV": {"HSE06": 2.93, "DD-r²SCAN": 2.94, "HISS": 3.76, "r²SCAN": 1.93}, "barrier_rests_on_an_extended_curve_in": "HSE06, DD-r²SCAN, HISS and r²SCAN", "Marcus's_barrier_eV": {"HSE06": 0.67, "DD-r²SCAN": 0.75, "HISS": 1.12, "r²SCAN": 0.26}, "emitted_light_eV": {"HSE06": 1.82, "DD-r²SCAN": 1.86, "HISS": 2.5, "r²SCAN": 0.99}, "its_width_at_0_K_eV": {"HSE06": 0.51, "DD-r²SCAN": 0.51, "HISS": 0.52, "r²SCAN": 0.48}, "doubts_on_the_cross_section": "An attractive centre often captures much faster through its hydrogen-like states.", "direct_multiphonon_cross_section_at_300_K_cm²": {"HSE06": 2e-23, "DD-r²SCAN": 9.1e-24, "HISS": "under 1e-24", "r²SCAN": 1.1e-18}, "in_HSE06": {"coupling_eV_per_u½Å": 0.031, "coupling_taken_at": "Cr_Ti(+2)", "Sommerfeld_factor_at_300_K": 1.3, "coefficient_at_300_K_cm³_per_s": 2.5e-16, "cross_section_cm²": {"150 K": 3.2e-24, "450 K": 1.7e-22}, "its_activation_energy_near_300_K_eV": 0.11}}, "hole_capture": {"reaction": "Cr_Ti(+1) + h⁺ → Cr_Ti(+2)", "centre": "repulsive", "energy_released_eV": {"HSE06": 0.49, "DD-r²SCAN": 0.53, "HISS": 0.4, "r²SCAN": 0.29}, "barrier_on_the_curves_eV": {"DD-r²SCAN": 0.09}, "Marcus's_barrier_eV": {"HSE06": 0.1, "DD-r²SCAN": 0.08, "HISS": 0.16, "r²SCAN": 0.11}, "absorbed_light_that_frees_the_carrier_eV": {"HSE06": 1.6, "DD-r²SCAN": 1.61, "HISS": 1.66, "r²SCAN": 1.23}, "doubts_on_the_cross_section": "The coupling along the line is very weak, as it is where symmetry forbids it, so other vibrations, or a band just past the edge, may carry the capture.", "direct_multiphonon_cross_section_at_300_K_cm²": {"HSE06": 2.6e-19, "DD-r²SCAN": 6.7e-19, "HISS": 1.1e-20, "r²SCAN": 1.5e-19}, "its_range_among_the_hybrids_in_decades": 1.8, "in_HSE06": {"coupling_eV_per_u½Å": 0.001, "coupling_taken_at": "Cr_Ti(+2)", "Sommerfeld_factor_at_300_K": 0.79, "coefficient_at_300_K_cm³_per_s": 1.9e-12, "cross_section_cm²": {"150 K": 4.4e-20, "450 K": 5.4e-19}, "its_activation_energy_near_300_K_eV": 0.06}}, "agreement_between_methods": {"the_level_lies": {"in the gap's lower half": "HSE06, DD-r²SCAN, HISS and r²SCAN"}, "the_lower_barrier_on_the_curves_is": {"the hole's": "HSE06, DD-r²SCAN, HISS and r²SCAN"}, "the_electron's_capture_is": {"inverted": "HSE06, DD-r²SCAN, HISS and r²SCAN"}, "the_hole's_capture_is": {"not inverted": "HSE06, DD-r²SCAN, HISS and r²SCAN"}, "range_of_λ_among_the_hybrids_as_percent_of_its_mean": 17}, "atoms_in_HSE06": {"orbital_that_takes_the_carrier": "By Löwdin's projections at x = 0.5 and one k-point, which can make like atoms differ, it has 65% on Cr1 (mostly d), 10% on O1 (mostly p) and 10% on O2 (mostly p), and 1% on the half of the atoms that is furthest from the defect.", "bonds_and_near_distances_that_change_most_Å_from_+2_to_+1": ["O2–Ti3 2.311 → 2.063", "Ti4–O1 2.313 → 2.072", "O2–Cr1 1.631 → 1.829", "O1–Cr1 1.631 → 1.825", "Ti2–O1 2.209 → 2.019", "Ti1–O2 2.209 → 2.020"], "columns": "atom | place at x = 0, in Å from the defect's middle | move to x = 1, in Å | moments at x = 0 and 1, in μB | Bader charges likewise", "nearest_atoms": ["Cr1 | 0.00 0.00 0.00 | -0.08 -0.11 0.00 | 0.00 1.08 | 2.33 2.27", "O1 | 0.55 0.85 -1.28 | 0.03 0.04 -0.10 | 0.00 0.00 | -0.89 -1.13", "O2 | 0.55 0.85 1.28 | 0.03 0.04 0.10 | 0.00 0.00 | -0.89 -1.14", "O3 | 1.01 -1.29 0.00 | 0.01 -0.01 0.00 | 0.00 -0.11 | -0.92 -0.92", "O6 | -1.70 1.42 0.00 | -0.01 0.02 0.00 | 0.00 0.00 | -1.15 -1.15", "Ti1 | -0.41 -0.11 3.02 | 0.08 0.10 -0.09 | 0.00 0.01 | 2.44 2.46", "Ti2 | -0.41 -0.12 -3.02 | 0.08 0.10 0.09 | 0.00 0.01 | 2.44 2.46", "Ti3 | 2.16 2.50 1.47 | -0.16 -0.11 -0.01 | 0.00 0.01 | 2.43 2.46", "Ti4 | 2.17 2.49 -1.47 | -0.12 -0.14 0.01 | 0.00 0.01 | 2.43 2.46"]}, "curves_in_HSE06": {"columns": "x | Q in u½Å | the cell's energy in eV above its own minimum, of Cr_Ti(+2) | of Cr_Ti(+1). Brackets mark a point that the curve leaves out, as one charge's electrons are changing their state there or before it, and a dash one that wasn't obtained.", "points": ["-1.01 | -3.52 | 2.639 | –", "-0.79 | -2.73 | 1.436 | –", "-0.55 | -1.91 | 0.635 | –", "-0.32 | -1.12 | 0.197 | (1.667)", "0.00 | 0.00 | 0.000 | 0.855", "0.25 | 0.87 | 0.089 | 0.437", "0.50 | 1.74 | 0.313 | 0.181", "0.75 | 2.60 | 0.618 | 0.043", "1.00 | 3.47 | 0.962 | 0.000", "1.45 | 5.03 | 1.617 | 0.149", "1.88 | 6.51 | (2.309) | 0.678", "2.19 | 7.60 | – | 1.468", "2.48 | 8.61 | – | 2.664"]}, "host_crystal": {"primitive_cell_Å": ["0.0000 0.0000 2.9532", "4.5962 0.0000 0.0000", "0.0000 4.5962 0.0000"], "supercell_matrix": [[3, 0, 2], [-3, 2, 0], [-3, 0, 2]], "nearest_image_Å": 12.8, "means_over_directions_in_r²SCAN": {"optical_permittivity": 7.0, "static_permittivity": 562.0, "mean_longitudinal_optical_phonon_meV": 95}, "masses_of_one_band_and_valley_in_HSE06": {"electron": {"density_of_states": 0.89, "harmonic_mean": 0.84}, "hole": {"density_of_states": 2.6, "harmonic_mean": 2.6}}}, "notes_on_the_results": {"notes_with_values_in_HSE06_unless_they_name_another_method": ["At the other charge's structure Cr_Ti(+2) has a lower electronic state than the one whose values are given: by 0.41 eV in HSE06 (net spin 0 μB), 0.44 eV in DD-r²SCAN (net spin 0 μB), 0.64 eV in HISS (net spin 0 μB) and 0.26 eV in r²SCAN (net spin 0 μB).", "With no defect, this host traps two holes in HSE06 as an O–O bond, and this level is little deeper than that, if at all. "]}, "run_times": ["HSE06 relaxation and search for lower electronic states in our DFT code, 3 runs (144 atoms): 28 to 34 s each on one H100.", "HSE06 in our DFT code: both charges' relaxations, the points of both curves, and the searches for lower electronic states (144 atoms): 170 s on one H100.", "HSE06 relaxation of the perfect supercell, and band edges in the primitive cell, in our DFT code (144 atoms): 18 s on one H200.", "HSE06 electron–phonon couplings with the band edges in our DFT code (144 atoms): 53 s on one H100.", "DD-r²SCAN in our DFT code: both charges' relaxations, the points of both curves, and the searches for lower electronic states (144 atoms): 235 s on one H100.", "DD-r²SCAN relaxation of the perfect supercell, and band edges in the primitive cell, in our DFT code (144 atoms): 30 s on one H200.", "HISS in our DFT code: both charges' relaxations, the points of both curves, and the searches for lower electronic states (144 atoms): 240 s on one H100.", "HISS relaxation of the perfect supercell, and band edges in the primitive cell, in our DFT code (144 atoms): 29 s on one H100.", "r²SCAN in our DFT code: both charges' relaxations, the points of both curves, and the searches for lower electronic states (144 atoms): 804 s on 32 vCPUs (Intel Xeon 6975P-C).", "r²SCAN relaxation of the perfect supercell, and band edges in the primitive cell, in our DFT code (144 atoms): 14 s on 32 vCPUs (AMD EPYC)."]}